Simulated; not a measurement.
{"formula": "K2SiS3", "space_group": "C2/m", "property": "lattice thermal conductivity", "of": {"temperature_K": 300}, "method": {"name": "the phonons' Boltzmann equation by relaxation times, with three-phonon and isotope scattering, and wave-like tunnelling between branches, on forces from r²SCAN+rVV10", "program": "The DFT code and phono3py 4.13, with our own scripts for the force constants", "known_error": "In our tests near 300 K, some in PBEsol, crystals that were too anharmonic for this method or had imaginary modes came out at 0.3 to 4 times the measured value."}, "notes": ["The crystal is taken as perfectly ordered, and any mixing of its elements on one kind of site, as in a solid solution, would usually lower the conductivity, and greatly if their masses differ widely.", "An element's sites are numbered in the order in which the structure lists them.", "Wavevectors q are in the reciprocal axes of the conventional cell.", "The remaining notes are on the crystal's structure and ground state.", "The gap in r²SCAN+rVV10 is typically 20 to 30% too narrow, by our tests."], "caution": "Some of these results are doubtful; see the notes after them.", "structure": {"cell": {"a": 12.833, "b": 6.613, "c": 9.18, "beta": 125.23}, "sites": [["K", "4i", 0.0824, 0, 0.3657], ["K", "4i", 0.3101, 0, 0.1884], ["Si", "4i", 0.3807, 0, 0.8168], ["S", "4g", 0, 0.2551, 0], ["S", "4i", 0.2039, 0, 0.7763], ["S", "4i", 0.3845, 0, 0.5942]], "relaxed_in": "r²SCAN+rVV10", "starting_structure": "a calculated one, made by putting other elements into a structure from the Materials Project or the Crystallography Open Database and relaxing it with the learned potential PET-OMat"}, "values": {"conductivity_W_per_m_K": null}, "ground_state": {"method": "r²SCAN+rVV10", "program": "dft", "energy_above_hull_meV_per_atom": 0, "magnetic_order": "none"}, "notes_on_the_results": {"notes": ["The conductivity isn't settled, since the fitted force constants give imaginary phonons, among them one of 6i cm⁻¹ at q = (1/6, 0, 1/12) (in the Brillouin zone of C2/m), moving the atoms mostly along b, with 51% of its kinetic energy on S (22% on S2 and 16% on S1), 38% on K (21% on K2 and 17% on K1) and 11% on Si, which may be the fit's error or a real instability.", "With the imaginary modes simply left out, phono3py gives 1.1 W/(m K) at 300 K, as a mean over directions, with principal values from 0.89 to 1.3. That is by relaxation times and tunnelling, and without four-phonon scattering. It may be far off, and counts as no value. In our test in DFT, five real crystals with modes of up to 110i cm⁻¹ came out at 0.3 to 1.9 times their measured conductivities.", "In its harmonic spectrum, by frozen waves, a mode at Γ or on the zone's boundary is too soft, beside the calculation's noise, to be sure of its frequency or that it's real."]}, "run_times": {"this_property": ["Drawing of randomly displaced supercells: 1 s on 4 vCPUs (AMD EPYC).", "r²SCAN+rVV10 single point, 122 runs: from 5 s (36 atoms, 6 k-points) to 30 s (60 atoms, 9 k-points) on 16 vCPUs (Intel Xeon), summing to 28 min.", "r²SCAN DFPT permittivity and Born charges with their ground state (12 atoms, 36 k-points, further k-points of its own for the field's response): 26 s on 16 vCPUs (Intel Xeon).", "phono3py, harmonic phonons, after a fit of force constants to given forces (12 atoms, 770 q-points): 74 s on 16 vCPUs (AMD EPYC).", "phono3py, phonon Boltzmann transport by relaxation times with three-phonon scattering, after a fit of force constants to given forces (12 atoms, 770 q-points): 5.0 min on 16 vCPUs (AMD EPYC).", "Together these used 9.1 vCPU-hours."]}}